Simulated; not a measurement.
{"property": "core-level binding energies and their shifts (XPS)", "surface": "bare Cu(110)", "species": "The face's own top atoms, with nothing added.", "structure_from": "r²SCAN+rVV10 in our DFT code relaxed it.", "series": ["Core levels of bare Cu, changing the face"], "slab": "The slab was cut from the bulk crystal, with 6 atomic layers. The lowest 2 are held at the bulk's places. Here its cell has 72 Cu in all, on 1.08 nm².", "definition": "A binding energy is the energy that takes one electron out of that atom's core shell, with the other electrons relaxed and the nuclei held, as in the main line of an X-ray photoelectron spectrum (XPS). It counts from the Fermi level. For a shift from a gas, the clean face's work function is added. A shift is this line less the other, so that a positive one is a higher binding energy. Its initial-state part is the change in the depth of the shell's Kohn–Sham level without a hole, and its final-state part is the rest, which is negative where the hole is better screened. Satellites, multiplets and vibrations are left out.", "method": "Plane-wave PAW DFT in VASP 6.6.1, in r²SCAN, RPBE and PBEsol, all on that one structure, with a cutoff of 450 eV, real-space projectors, Gaussian smearing of 0.15 eV, a shifted 4×4 mesh, and the Coulomb kernel cut off across the vacuum. The PAW file is Cu. Each energy is the difference of two self-consistent total energies, with and without the hole (ΔSCF). The hole is spherical and has no spin, and the rest of the core is frozen. The runs have no spin. The electron goes to the Fermi level. Our own classical correction, for a charge and its mirror image with the calculated dipole, takes out the repulsion of the hole's periodic images. Charges are Bader's, from critic2, and count the hole's own. They're only a rough guide to a shift, since a hole makes its atom's basin swell, and the border between two atoms of one element moves easily. A bond here is a distance within about 0.4 Å of the sum of two covalent radii.", "scale": "The calculation gives only differences, so each functional is made to match one measured line of each element, which no shift depends on: Cu 2p3/2 at 932.7 eV from the Fermi level in copper (as given by the X-Ray Data Booklet).", "known_errors": "Our lab check was on faces of metals, clean and with atoms or small molecules. r²SCAN missed 19 measured shifts of the substrate's own top atoms by 0.07 eV on average, or 20% of their mean size (RPBE by 0.06 eV and PBEsol by 0.06 eV), and by 0.1 at most, and had the right sign in 15 of the 15 of 0.2 eV or more. It missed 34 binding energies by 0.20 eV on average, or 0.05% (RPBE by 0.26 eV and PBEsol by 0.27 eV), and by 0.7 at most. In a change of those from one species or surface to another it missed by 0.29 eV, or 23% of the changes' mean size. That met our own marks. On the molecules by which we chose the PAW files, r²SCAN's shifts differed on average from those of all-electron PySCF, whose whole core relaxes, by 0.09 eV for Cu (16%; 3 molecules; 0.10 eV in the final-state part alone). In tests on Al, Cu or Ru, a line moved by 0.02 eV on average and 0.07 at most with the holes twice as far apart, at the same coverage (6 holes, in PBEsol); by 0.01 eV on average and 0.02 at most with a finer k-mesh (6 holes, in PBEsol); by 0.04 eV on average and 0.14 at most with a cutoff of 600 eV and exact projectors (6 holes, in r²SCAN). At the top of a tall species the holes' distance moved one by 0.11 eV. No thicker slab of a metal was tested. A line also depends on its structure: bonds 0.02 Å shorter moved one molecule's Hf 4f by 0.22 eV.", "substrate": {"about": "Its own lines are of a hole in a supercell of 64 atoms of the bulk crystal, at the slab's calculated lattice. The scales' crystals have lattices of their own, so even a pure metal's line can differ a little from the one that sets its scale.", "binding_energy_eV": {"Cu 2p3/2": {"r²SCAN": 932.8, "RPBE": 932.81, "PBEsol": 932.81}}, "clean_face's_work_function_eV": {"r²SCAN": 4.47, "RPBE": 4.26, "PBEsol": 4.56}}, "lines": [{"line": "Cu 2p3/2", "atom": "Cu1", "which_is": "Cu bonded to 7 Cu", "atoms_like_it_with_itself": 12, "bond_lengths_ang": {"Cu": "2.45 to 2.52"}, "height_over_the_clean_face's_outermost_heavy_atom_ang": 0.0, "binding_energy_eV": {"r²SCAN": 932.38, "RPBE": 932.39, "PBEsol": 932.36}, "shifts": [{"from": "the substrate's own line", "eV": {"r²SCAN": -0.43, "RPBE": -0.43, "PBEsol": -0.45}, "initial-state_part_in_r²SCAN_eV": -0.71, "final-state_part_in_r²SCAN_eV": 0.28}], "in_r²SCAN": {"bader_charge_without_and_with_the_hole_e": [-0.01, 0.42], "correction_for_the_hole's_images_already_included_eV": 0.0}}, {"line": "Cu 2p3/2", "atom": "Cu2", "which_is": "Cu bonded to 11 Cu", "atoms_like_it_with_itself": 12, "bond_lengths_ang": {"Cu": "2.46 to 2.56"}, "height_over_the_clean_face's_outermost_heavy_atom_ang": -1.1, "binding_energy_eV": {"r²SCAN": 932.71, "RPBE": 932.72, "PBEsol": 932.71}, "shifts": [{"from": "the substrate's own line", "eV": {"r²SCAN": -0.09, "RPBE": -0.09, "PBEsol": -0.1}, "initial-state_part_in_r²SCAN_eV": -0.1, "final-state_part_in_r²SCAN_eV": 0.01}], "in_r²SCAN": {"bader_charge_without_and_with_the_hole_e": [-0.01, 0.5], "correction_for_the_hole's_images_already_included_eV": 0.0}}, {"line": "Cu 2p3/2", "atom": "Cu3", "which_is": "Cu bonded to 12 Cu", "atoms_like_it_with_itself": 12, "bond_lengths_ang": {"Cu": "2.45 to 2.55"}, "height_over_the_clean_face's_outermost_heavy_atom_ang": -2.5, "binding_energy_eV": {"r²SCAN": 932.77, "RPBE": 932.77, "PBEsol": 932.77}, "shifts": [{"from": "the substrate's own line", "eV": {"r²SCAN": -0.04, "RPBE": -0.04, "PBEsol": -0.04}, "initial-state_part_in_r²SCAN_eV": -0.05, "final-state_part_in_r²SCAN_eV": 0.01}], "in_r²SCAN": {"bader_charge_without_and_with_the_hole_e": [0.02, 0.55], "correction_for_the_hole's_images_already_included_eV": 0.0}}], "agreement_of_the_functionals": {"shifts_whose_sign_they_agree_on": 1, "shifts_whose_sign_they_disagree_on": 0, "other_shifts_within_0.1_eV_of_zero_in_one_or_more": 2, "their_mean_span": "0.01 eV, or 6% of the shifts' mean size"}, "structure": {"about": "In Å, with z along the outward normal. The atoms with lines are numbered, and the slab's nearest atoms follow.", "cell_ang": [[10.07, 0.0, 0.0], [0.0, 10.681, 0.0], [0.0, 0.0, 17.0]], "atoms": ["Cu1 0.00 0.00 0.00", "Cu2 -1.26 -1.78 -1.14", "Cu3 -2.52 -3.56 -2.45", "Cu 0.00 0.00 -2.45", "Cu -2.52 -3.56 0.00", "Cu -1.26 1.78 -1.14", "Cu 1.26 -1.78 -1.14", "Cu 1.26 1.78 -1.14", "Cu -2.52 0.00 0.00", "Cu 0.00 -3.56 0.00", "Cu -2.52 -3.56 -4.96", "Cu -3.78 -5.34 -3.70", "Cu -3.78 -1.78 -3.70", "Cu -1.26 -5.34 -3.70", "Cu -1.26 -1.78 -3.70", "Cu -5.04 -3.56 -2.45", "Cu 0.00 -3.56 -2.45", "Cu -3.78 -1.78 -1.14", "Cu 2.52 0.00 0.00", "Cu -2.52 0.00 -2.45", "Cu -3.78 -5.34 -1.14", "Cu -1.26 -5.34 -1.14", "Cu -5.04 -3.56 0.00", "Cu 2.52 0.00 -2.45", "Cu 0.00 -3.56 -4.96", "Cu -5.04 -3.56 -4.96", "Cu -2.52 -7.12 -2.45"]}, "run_times": ["the ground state of a slab in VASP, in PBEsol and then RPBE and then r²SCAN (72 atoms): 2,017 s on 16 vCPUs (AMD EPYC).", "a core hole of a slab in VASP, in PBEsol and then RPBE and then r²SCAN, 3 runs (72 atoms): 1,811 to 2,520 s each on 16 vCPUs (AMD EPYC, Intel Xeon).", "the ground state of a crystal in VASP, in PBEsol and then RPBE and then r²SCAN (64 atoms): 2,565 s on 16 vCPUs (Intel Xeon).", "a core hole of a crystal in VASP, in PBEsol and then RPBE and then r²SCAN (64 atoms): 1,435 s on 16 vCPUs (AMD EPYC)."]}